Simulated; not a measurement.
{"formula": "RbVF4·2H2O", "space_group": "C2/c", "property": "band gap", "method": {"name": "HSE06, without phonons or spin–orbit coupling", "program": "dft", "known_error": "In our tests on seven magnetic oxides of Ti or V, HSE06's gap was 0.9 to 2.2 eV wider than the measured one."}, "notes": ["Excitations within a partly filled d shell can absorb light far below this gap.", "Coordinates of k are in the reciprocal axes of the conventional cell.", "The remaining notes are on the crystal's structure and ground state.", "r²SCAN+U can choose the wrong magnetic order, or give one to a crystal that really has none."], "caution": "The crystal's structure or ground state is in some doubt; see the notes after the results.", "values": {"band_gap_eV": 3.73, "gap_type": "direct", "valence_top_at": "zone-boundary point k = (0.5, 0.5, −0.5)", "conduction_bottom_at": "zone-boundary point k = (0.5, 0.5, −0.5)", "least_direct_gap_eV": 3.73, "sizes_of_the_largest_moments_within_atomic_spheres_μB": {"V": 1.52}}, "structure": {"cell": {"a": 11.961, "b": 6.289, "c": 9.123, "beta": 124.83}, "sites": [["Rb", "4e", 0, 0.2208, 0.25], ["V", "4c", 0.25, 0.25, 0], ["O", "8f", 0.1291, 0.3667, 0.7402], ["H", "8f", 0.0483, 0.2819, 0.6523], ["H", "8f", 0.177, 0.4063, 0.6846], ["F", "8f", 0.0905, 0.1613, 0.9846], ["F", "8f", 0.2388, 0.4733, 0.5787]], "relaxed_in": "r²SCAN+U (U = 1 eV on V)", "starting_structure": "a measured one from the Crystallography Open Database"}, "ground_state": {"method": "r²SCAN+U", "program": "dft", "energy_above_hull_meV_per_atom": 0, "band_gap_eV": 1.99, "magnetic_order": "ferromagnetic", "kind_of_order_is_decided_in_this_method": false}, "notes_on_the_results": {"notes": ["Both edges belong to the majority spin.", "The remaining notes are on the crystal's structure and ground state.", "The magnetic order is undecided, since the lowest states are too close to rank with confidence."]}, "run_times": {"this_property": ["HSE06 single point with band energies (24 atoms, 30 k-points, bands at 5 k-points, spin-polarised): 63 s on 16 vCPUs (AMD EPYC)."]}}